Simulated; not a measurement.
{"formula": "Cu4Au2Ga", "space_group": "Cmmm", "property": "optical response and colour of a metal", "method": {"name": "r²SCAN", "program": "dft", "known_error": "In our tests on 21 metals, its reflectance near 633 nm missed the measured one by 4 percentage points in the median, but by 19 to 28 in copper, TiN and AuAl₂, and in an earlier test by 38 in VN."}, "notes": ["The spectrum is that of independent particles, without local fields or spin–orbit coupling. The free electrons' damping isn't calculated, but taken as 0.1 eV. The transitions between bands are smeared by 0.1 eV, and their lifetimes, which would smooth peaks and dips, are left out.", "A reflectance is a flat surface's at normal incidence, and the colour is that of its mirror reflection in daylight. They and ε are means over polarisations. The film is free-standing and has that mean ε, and the sunlight is AM1.5G. The sphere is far smaller than the wavelength, and a value for a range is a mean over photon energy.", "r²SCAN puts the filled d bands of Cu and Au too high, so any transitions from them begin too low, in a true metal by some tenths of an eV.", "The lowest plasmon is taken as the first energy at which ε₁ rises through zero with an ε₂ under 2, or under 5 if that zero is sharp."], "values": {"unscreened_plasma_energy_of_free_electrons_eV": 6.37, "least_unscreened_plasma_energy_over_polarisations_eV": 5.56, "polarisation_of_plasmon_and_onset": "along b", "lowest_plasmon_eV": null, "interband_onset_eV": null, "reflectance_percent": {"450 nm": 58, "550 nm": 65, "633 nm": 75, "650 nm": 76}, "permittivity_at_633_nm": {"ε1": -14, "ε2": 13}, "interband_ε2": {"0.5 eV": 87, "0.75 eV": 55, "1 eV": 48, "1.25 eV": 32, "1.5 eV": 19, "2 eV": 12, "3 eV": 9.3, "5 eV": 5.3}, "plasmonic_quality_−ε1/ε2_at_633_nm": 1.1, "colour_CIELAB": {"L*": 85, "a*": 4, "b*": 7, "C*": 8}, "sunlight_absorbed_by_an_opaque_piece_percent": 26, "daylight_through_a_10_nm_film_percent": 31, "width_of_hyperbolic_range_eV": 0.0, "absorption_of_a_small_sphere_in_water_um2_per_um3": {"400 to 700 nm": 21, "700 to 1350 nm": 2.7}, "mean_interband_ε2_from_800_to_2500_nm": 45}, "structure": {"cell": {"a": 6.957, "b": 7.988, "c": 3.605}, "sites": [["Cu", "4e", 0.25, 0.25, 0], ["Cu", "4j", 0, 0.2247, 0.5], ["Au", "4h", 0.297, 0, 0.5], ["Ga", "2a", 0, 0, 0]], "relaxed_in": "r²SCAN", "starting_structure": "a calculated one from the Alexandria database"}, "ground_state": {"method": "r²SCAN", "program": "dft", "energy_above_hull_meV_per_atom": 70, "magnetic_order": "none"}, "notes_on_the_results": {"notes": ["The free electrons' plasma energy is 6.37 eV (5.6 along a, 7.1 along b and 6.4 along c). The plasmon is given for light polarised along b, where the crystal conducts best. That polarisation's ε₁ first rises through zero at 10.20 eV, but with an ε₂ of 2.3 that is too damped to count as a plasmon. With such a loss a zero counts only if its width is under a fifth of its energy, and this one's width is more than that energy. That polarisation has no plasmon up to 22 eV.", "For light polarised along b, the ε₂ of the transitions between bands is already over 1 at 0.3 eV, the lowest energy that is looked at, so no onset is given.", "At 633 nm, by axis, ε is −15 + 19i along a, −15 + 7.6i along b and −13 + 11i along c. Depending on the polarisation, it reflects 70% along a, 81% along b and 72% along c, a contrast of 11 points.", "The absorption of a small sphere of it in water has no strong, clear peak between 0.5 and 5 eV, but rises to 83 μm² per μm³ by 5 eV. The sphere's plasmon needs ε₁ near −3.5 and a small ε₂."]}, "run_times": {"this_property": ["r²SCAN single point with independent-particle optics (7 atoms, 576 k-points, 144-point k-mesh for the optics, 97 bands, k·p interpolation between the k-points): 58 s on 4 vCPUs (AMD EPYC)."]}}